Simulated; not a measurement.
{"formula": "Zr3Rh4", "space_group": "R-3", "property": "phonon-limited electrical resistivity", "method": {"name": "Harmonic phonons and their coupling to the electrons by linear response in r²SCAN, without spin–orbit coupling, and then the Boltzmann equation, whose result our own script scales to the converged plasma energy", "program": "dft", "known_error": "In our tests it gave 0.35 to 1.6 times the measured resistivities of 37 compounds, and typically 0.85 times."}, "notes": ["Its metals are perfectly ordered here, and a real alloy of them may not be. The resistivity is the ordered model's. Scattering by disorder is left out, and can far outweigh the phonons', so the disordered alloy's may be many times higher.", "The mesh of phonons stands for a supercell 12 Å wide. The electrons' smearing of 0.4 eV, with which the phonons were calculated, can hide a weak charge-density wave. For the sums over the Fermi surface, the phonons and their coupling were interpolated onto a much denser mesh.", "The resistivity that is given without an axis is the inverse of the conductivity's mean over directions, the mean free path is a mean too, and the plasma energy a root mean square.", "In our tests on 20 superconductors, λ in r²SCAN was typically 1.5 times the value inferred from experiment."], "caution": "Some of these results are doubtful; see the notes after them.", "values": {"resistivity_300K_microohm_cm": 140, "resistivity_by_axis_300K_microohm_cm": {"a": 140, "c": 120}, "resistivity_rise_300K_percent_per_K": 0.35, "resistivity_77K_microohm_cm": 28, "resistivity_of_8nm_wire_along_best_of_three_axes_300K_microohm_cm": 140, "current_weighted_mean_free_path_300K_nm": 2.0, "drude_lifetime_300K_fs": 5.5, "electronic_thermal_conductivity_by_wiedemann_franz_300K_W_per_m_K": 5.4, "plasma_energy_eV": 2.6, "plasma_energy_by_axis_eV": {"a": 2.5, "c": 2.6}, "root_mean_square_fermi_speed_1e6_m_per_s": 0.26, "states_of_both_spins_at_fermi_level_per_eV_per_atom": 0.63, "electron_phonon_coupling_lambda": 0.84, "transport_electron_phonon_coupling": 0.76, "phonon_energy_below_which_half_of_the_transport_coupling_lies_meV": 9.2, "phonon_energy_below_which_half_of_the_resistivity_at_77K_lies_meV": 7.3}, "structure": {"cell": {"a": 12.176, "c": 5.569}, "sites": [["Zr", "18f", 0.038, 0.2153, 0.2273], ["Rh", "3a", 0, 0, 0], ["Rh", "3b", 0, 0, 0.5], ["Rh", "18f", 0.0432, 0.2522, 0.716]], "relaxed_in": "r²SCAN", "starting_structure": "a calculated one from the Materials Cloud three-dimensional crystals database, as copied in the data set Massive Atomic Diversity"}, "ground_state": {"method": "r²SCAN", "program": "dft", "energy_above_hull_meV_per_atom": 0, "magnetic_order": "none"}, "notes_on_the_results": {"notes": ["In μΩ cm, the resistivity is 1207 times the transport coupling, λ_tr, over the square of the plasma energy in eV, times 0.98 for how fully 300 K excites the phonons, and times 0.98 for the rest: the current favours the states that scatter least, and the bands change within kT of the Fermi level. The rise with temperature and the value at 77 K are by Ziman's formula, which at 77 K lay 10 to 80% above the full Boltzmann equation in our tests.", "The mean free path is so short that a real crystal's resistivity would begin to saturate, below the value given. The wire is a square one along c, the best of three directions at right angles, whose walls scatter every electron diffusely. Wires in other directions may differ: in our two tests on cubic metals, they gave up to 7% more in NiAl, and about twice as much in ReO₃.", "The mean free path isn't scaled to the converged plasma energy, and its convergence with the mesh for the Fermi surface wasn't checked. With an eighth of the points on the mesh for the Fermi surface, the resistivity comes out within 1%, and the wire's differs by under 1%. The full mesh's density of states is within 3% of the converged one. The phonons' own mesh wasn't refined. The phonons were calculated directly at none of the wavevectors that would double the primitive cell, so an instability there could be missed."]}, "run_times": {"this_property": ["r²SCAN single point (14 atoms, 54 k-points): 11 s on 4 vCPUs (AMD EPYC).", "r²SCAN single point (14 atoms, 490 k-points): 16 s on 16 vCPUs (AMD EPYC).", "r²SCAN relaxation (14 atoms, 175 k-points, 3 steps): 10 s on 16 vCPUs (AMD EPYC).", "r²SCAN DFPT electron–phonon coupling with its ground state, Boltzmann resistivity and Eliashberg equations (14 atoms, 135 k-points, 5-point q-mesh, 2,560-point fine k- and q-mesh): 2.4 h on 60 vCPUs (Intel Xeon).", "Together these used 145 vCPU-hours."]}}